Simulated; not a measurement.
{"formula": "KCrCl2F", "space_group": "P4/mmm", "property": "electric field gradients and quadrupole couplings", "method": {"name": "r²SCAN+U (U = 1 eV on Cr)", "program": "dft", "known_error": "In our tests on 74 crystals, none a known magnet or with a U, 83 quadrupole couplings lay typically 10% from the measured ones, but small ones can be far off, and in four salts with nearly degenerate d orbitals Fe's Mössbauer splittings were mostly 1.6 to 3 times too large."}, "notes": ["The gradients are for atoms at rest. Vzz is the tensor's principal value of largest size. A coupling is the size of eQVzz/h, for the isotope's tabulated quadrupole moment Q (Stone, IAEA, INDC(NDS)-0833, 2021).", "The gradients are those of the magnetic state, whose order, uneven filling of the orbitals or slight distortion can give a site a gradient or an asymmetry that the structure's symmetry forbids. Where it makes a site's atoms differ, the largest is given. An NQR line leaves out the hyperfine field of that order, which would split it.", "The remaining notes are on the crystal's structure and ground state.", "r²SCAN+U can choose the wrong magnetic order, or give one to a crystal that really has none."], "caution": "Some of these results are doubtful; see the notes after them.", "values": {"sites": {"K": {"Vzz_1e21_V_per_m2": 0.39, "asymmetry": 0.0, "isotope": "39K", "quadrupole_coupling_size_MHz": 0.562, "highest_NQR_line_MHz": 0.281}, "Cr": {"Vzz_1e21_V_per_m2": 6.74, "asymmetry": 0.0, "isotope": "53Cr", "quadrupole_coupling_size_MHz": 24.4, "highest_NQR_line_MHz": 12.2}, "Cl": {"Vzz_1e21_V_per_m2": 8.23, "asymmetry": 0.35, "Vzz_axis": "at right angles to c (towards a neighbouring Cr)", "isotope": "35Cl", "quadrupole_coupling_size_MHz": 16.3, "highest_NQR_line_MHz": 8.29}, "F": {"Vzz_1e21_V_per_m2": 11.5, "asymmetry": 0.0}}}, "structure": {"cell": {"a": 5.168, "c": 3.927}, "sites": [["K", "1a", 0, 0, 0], ["Cr", "1d", 0.5, 0.5, 0.5], ["Cl", "2e", 0, 0.5, 0.5], ["F", "1c", 0.5, 0.5, 0]], "relaxed_in": "r²SCAN+U (U = 1 eV on Cr)", "starting_structure": "a calculated one from the Alexandria database"}, "ground_state": {"method": "r²SCAN+U", "program": "dft", "energy_above_hull_meV_per_atom": 6, "magnetic_order": "antiferromagnetic"}, "notes_on_the_results": {"notes": ["By Löwdin's projections, Cl's p orbital along the axis of Vzz holds 1.81 electrons, and the two across it 1.94 each on average. These counts move charge from anions to cations, so they compare only between sites with like neighbours, and to about 0.03 electron. In our tests an imbalance of under 0.2 electron followed the gradient poorly.", "At K, Cr and F, a coarser mesh of k-points may change the gradient by up to a quarter, or by 0.04 × 10²¹ V/m² where it is small.", "The remaining notes are on the crystal's structure and ground state.", "The lowest calculated mixture of competing phases rests on the fitted energy of Cr, with which that metal's compounds are usually off by 0.1 eV for each of its atoms, and seldom by over 0.3. Alloys and other metal-rich compounds of Cr are left out in r²SCAN+U, and one of them might lower the mixture.", "The Cr ions lie on a symmetry axis and, by a rough count from the net moment, may have their d level partly filled, and no run started from a Jahn–Teller distortion that alternates from ion to ion. So r²SCAN+U could have missed a gap that needs such a distortion, or an order of the orbitals or charges.", "The electrons with a U may settle in several states, and this is the lowest that a search found in this cell.", "The crystal comes out as a metal with its U, which suits insulators: a U favours moments, and an order of charges or orbitals that would open a gap can be missed."]}, "run_times": {"this_property": ["r²SCAN+U single point with electric field gradients, 2 runs (10 atoms, spin-polarised): 19 s (864 k-points) and 35 s (1,792 k-points) on 16 vCPUs (Intel Xeon).", "r²SCAN+U single point (10 atoms, 400 k-points, spin-polarised): 38 s on 4 vCPUs (Intel Xeon).", "Together these used 17 vCPU-minutes."]}}